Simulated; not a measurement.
{"formula": "C20H34N2NiO4P2S4", "space_group": "P-1", "property": "refractive index and optical absorption", "method": {"name": "r²SCAN+rVV10 by independent particles, moved to HSE06's gap, without excitons, local fields, phonons or spin–orbit coupling", "program": "dft", "known_error": "We have no test on magnets, and in our tests on 54 other crystals with direct gaps over 1.2 eV, it missed the refractive index measured below the gap by 3% on average."}, "notes": ["In a magnet one shift for all transitions is crude, and those within an ion's own shell, which colour many such crystals, are missing.", "The onsets share the error of HSE06's gap. In our tests on 44 magnetic insulators of 3d metals, HSE06 missed the measured gap, mostly an edge of absorption, by 0.7 eV on average, and was usually too wide.", "Coordinates of k are in the reciprocal axes of the conventional cell.", "The remaining notes are on the crystal's structure and ground state.", "Without a U, the gap in r²SCAN+rVV10 of a compound with moments on an open d shell can be several times too narrow.", "r²SCAN+rVV10 can choose the wrong magnetic order, or give one to a crystal that really has none."], "caution": "Some of these results are doubtful; see the notes after them.", "values": {"refractive_index_at_long_wavelengths": 1.74, "electronic_permittivity": 3.02, "refractive_index_at_589_nm": 1.78, "refractive_index_at_589_nm_by_polarisation": {"at 48° from c": 1.7, "at 39° from b": 1.79, "at 48° from a": 1.83}, "birefringence_at_long_wavelengths": 0.124, "birefringence_at_589_nm": 0.133, "abbe_number": 28, "onset_of_direct_absorption_at_1_per_μm_eV": 3.72, "onset_above_band_gap_eV": 0.16, "onset_of_direct_absorption_at_10_per_μm_eV": 4.51, "direct_absorption_at_589_nm_per_μm": 0, "efficiency_of_an_ideal_solar_cell_0.5_μm_thick_by_direct_absorption_percent": 0.3}, "structure": {"cell": {"a": 8.26, "b": 9.006, "c": 9.567, "alpha": 85.92, "beta": 83.73, "gamma": 71.14}, "sites": [["N", "2i", 0.0719, 0.145, 0.1238], ["H", "2i", 0.0677, 0.4889, 0.7565], ["H", "2i", 0.1357, 0.6621, 0.9172], ["H", "2i", 0.1041, 0.5422, 0.4205], ["H", "2i", 0.1063, 0.8915, 0.6264], ["H", "2i", 0.1585, 0.9496, 0.4512], ["H", "2i", 0.3212, 0.457, 0.3585], ["H", "2i", 0.2207, 0.3272, 0.9173], ["H", "2i", 0.2879, 0.9673, 0.177], ["H", "2i", 0.3109, 0.6653, 0.4944], ["H", "2i", 0.2355, 0.3684, 0.5049], ["H", "2i", 0.3735, 0.123, 0.3404], ["H", "2i", 0.405, 0.7108, 0.6371], ["H", "2i", 0.4606, 0.7701, 0.462], ["H", "2i", 0.413, 0.1743, 0.95], ["H", "2i", 0.3932, 0.4626, 0.7522], ["H", "2i", 0.4154, 0.6878, 0.2085], ["H", "2i", 0.459, 0.437, 0.9248], ["Ni", "1a", 0, 0, 0], ["C", "2i", 0.0242, 0.7051, 0.8578], ["C", "2i", 0.0138, 0.3905, 0.2321], ["C", "2i", 0.1585, 0.3318, 0.3069], ["C", "2i", 0.2107, 0.9049, 0.5512], ["C", "2i", 0.212, 0.0884, 0.1946], ["C", "2i", 0.2057, 0.4308, 0.4039], ["C", "2i", 0.2595, 0.1763, 0.2855], ["C", "2i", 0.3565, 0.7533, 0.5352], ["C", "2i", 0.3512, 0.2649, 0.8731], ["C", "2i", 0.4532, 0.3755, 0.8322], ["P", "2i", 0.2253, 0.076, 0.7566], ["O", "2i", 0.2734, 0.0251, 0.5976], ["O", "2i", 0.3409, 0.1892, 0.7472], ["S", "2i", 0.0233, 0.8076, 0.2017], ["S", "2i", 0.2999, 0.8967, 0.8943]], "relaxed_in": "r²SCAN+rVV10", "starting_structure": "a measured one from the Crystallography Open Database"}, "ground_state": {"method": "r²SCAN+rVV10", "program": "dft", "energy_above_hull_meV_per_atom": 137, "magnetic_order": "ferromagnetic", "kind_of_order_is_decided_in_this_method": false}, "notes_on_the_results": {"notes": ["Every transition is moved up by 1.05 eV, which makes the least direct gap 3.68 eV, as in HSE06. The band gap in HSE06 is 3.56 eV, and without a phonon or the flip of a spin nothing is absorbed between the two.", "The transition across r²SCAN+rVV10's least direct gap, at the zone-boundary point k = (0.5, 0.5, 0.5), is weak: its Kane energy 2|p|²/m is 0.04 eV, as a mean over polarisations. The first transition at that point whose mean Kane energy is 1 eV or more lies 0.95 eV higher.", "Some polarisation reaches 1 per μm at 3.69 eV, but from 3.93 to 4.12 eV none does, and only at 4.47 eV do they all. The first polarisation lies at 30° from a and the last at 46° from b, 67° apart. In between, the strongest absorption falls back to 0.00 per μm, at 3.98 eV.", "Up to 11 eV, the mean ε₂, smoothed by 0.1 eV, has 5 peaks, of which the lowest in energy and the most prominent are 1.3 at 4.6 eV, 2.4 at 6.2 eV, 3.2 at 6.7 eV and 2.2 at 8.2 eV.", "A weaker band lies below the main absorption, and the onset at 1 per μm may be either's.", "The remaining notes are on the crystal's structure and ground state.", "Its volume ends 9% smaller than in the measured structure from which it began. The calculation leaves out thermal and zero-point expansion.", "The magnetic order is undecided, since the lowest states are too close to rank with confidence. The spins lie 8.3 Å or more apart and hardly couple, so they would be paramagnetic at all but the lowest temperatures.", "The gap depends on the order: in r²SCAN+rVV10 and on the same k-points, another state, with opposed spins and no net moment, has a gap that is 0.08 eV wider."]}, "run_times": {"this_property": ["HSE06 single point with band energies (67 atoms, 12 k-points, bands at 6 k-points, spin-polarised): 81 s on 32 vCPUs (Intel Xeon).", "r²SCAN+rVV10 single point with independent-particle optics (67 atoms, 64 k-points, 268 bands, k·p interpolation between the k-points, spin-polarised): 2.5 min on 16 vCPUs (AMD EPYC).", "r²SCAN+rVV10 single point with independent-particle optics (67 atoms, 64 k-points, 1 k-point for the optics, 99 empty bands, spin-polarised): 2.1 min on 16 vCPUs (AMD EPYC).", "Together these used 2.0 vCPU-hours."]}}